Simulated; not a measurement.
{"formula": "Pd5Se", "space_group": "Cmmm", "property": "plasma frequency and Fermi velocity", "method": {"name": "r²SCAN", "program": "The DFT code and BoltzTraP2 26.3.1", "known_error": "In our tests on 28 metals, its plasma frequencies missed the measured ones by 13% in the median and were mostly too high, most of all in the magnets Fe and FeSn, at 1.7 and 2.6 times the measured."}, "notes": ["BoltzTraP2 interpolated the bands from 959 irreducible k-points. The sums over the Fermi surface are at 300 K, without spin–orbit coupling. The plasma frequency is Drude's, unscreened. All electrons are taken to have one mean free path λ, which isn't calculated. Correlations that make electrons heavier are left out."], "caution": "The crystal's structure or ground state is in some doubt; see the notes after the results.", "values": {"plasma_frequency_eV": 4.34, "rms_fermi_velocity_1e5_m_per_s": 3.79, "resistivity_times_mean_free_path_1e-16_ohm_m2": 10.6, "lowest_plasma_frequency_eV": 3.94, "highest_plasma_frequency_eV": 4.68, "resistivity_times_mean_free_path_along_best_axis_1e-16_ohm_m2": 9.69, "resistivity_times_mean_free_path_along_worst_axis_1e-16_ohm_m2": 12.2}, "structure": {"cell": {"a": 4.541, "b": 8.9, "c": 4.556}, "sites": [["Pd", "2a", 0, 0, 0], ["Pd", "4i", 0, 0.3389, 0], ["Pd", "4j", 0, 0.1585, 0.5], ["Se", "2c", 0.5, 0, 0.5]], "relaxed_in": "r²SCAN", "starting_structure": "a calculated one from the Alexandria database"}, "ground_state": {"method": "r²SCAN", "program": "dft", "energy_above_hull_meV_per_atom": 98, "magnetic_order": "none"}, "notes_on_the_results": {"notes": ["The plasma frequency is 4.68 eV along c, 4.37 along a and 3.94 along b, with a root mean square of 4.34. On their own k-mesh, these sums have 0.77 states per eV and atom at the Fermi level.", "The resistivity times λ is 9.69 × 10⁻¹⁶ Ω m² along c, 10.3 along a and 12.2 along b, with a harmonic mean of 10.6.", "The remaining notes are on the crystal's structure and ground state.", "Another structure of this formula, one from Alexandria in space group Cm, lies 50 meV per atom below the crystal."]}, "run_times": {"this_property": ["r²SCAN single point with band energies, 3 runs (6 atoms, 560 k-points): from 19 s (bands at 150 k-points) to 28 s (bands at 320 k-points) on 4 vCPUs (AMD EPYC), summing to 74 s.", "r²SCAN single point with band energies, 2 runs (6 atoms, 560 k-points): 8 s (bands at 372 k-points) and 12 s (bands at 959 k-points) on 16 vCPUs (AMD EPYC).", "BoltzTraP2, band interpolation and Boltzmann transport, 3 runs (6 atoms): from 5 s (5 bands, 150 irreducible k-points) to 12 s (6 bands, 959 irreducible k-points) on 4 vCPUs (Intel Xeon), summing to 26 s.", "Together these used 12 vCPU-minutes."]}}